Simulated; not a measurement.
{"formula": "Y3MgO", "space_group": "Pm-3m", "property": "electric field gradients and quadrupole couplings", "method": {"name": "r²SCAN", "program": "dft", "known_error": "In our tests on 74 crystals, 83 quadrupole couplings of various elements lay typically 10% from the measured ones, and within 25% four times in five, though small ones can be far off."}, "notes": ["The gradients are for atoms at rest. Vzz is the tensor's principal value of largest size."], "structure": {"cell": {"a": 4.835}, "sites": [["Y", "3c", 0, 0.5, 0.5], ["Mg", "1a", 0, 0, 0], ["O", "1b", 0.5, 0.5, 0.5]], "relaxed_in": "r²SCAN", "starting_structure": "a calculated one from the Alexandria database"}, "values": {"sites": {"Y": {"Vzz_1e21_V_per_m2": -2.01, "asymmetry": 0.0, "Vzz_axis": "along ⟨100⟩ (towards a neighbouring O)"}, "Mg": {"Vzz_1e21_V_per_m2": 0.0}, "O": {"Vzz_1e21_V_per_m2": 0.0}}}, "ground_state": {"method": "r²SCAN", "program": "dft", "energy_above_hull_meV_per_atom": 28, "magnetic_order": "none"}, "notes_on_the_results": {"notes": ["Among the atoms of Y, Vzz lies along 3 different directions."]}, "run_times": {"this_property": ["r²SCAN single point with electric field gradients, 2 runs (5 atoms): 6 s (13×13×13 k-mesh) and 9 s (3,456 k-points) on 4 vCPUs (AMD EPYC)."]}}